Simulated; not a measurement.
{"formula": "MnSbSe2", "space_group": "P2_1/m", "property": "plasma frequency and Fermi velocity", "method": {"name": "r²SCAN+rVV10", "program": "The DFT code and BoltzTraP2 26.3.1", "known_error": "In our tests on 28 metals, its plasma frequencies missed the measured ones by 13% in the median and were mostly too high, most of all in the magnets Fe and FeSn, at 1.7 and 2.6 times the measured."}, "notes": ["BoltzTraP2 interpolated the bands from 399 irreducible k-points. The sums over the Fermi surface are at 300 K, without spin–orbit coupling. The plasma frequency is Drude's, unscreened. All electrons are taken to have one mean free path λ, which isn't calculated. Correlations that make electrons heavier are left out.", "These are the figures of the magnetic order that is given, and can change much with that order.", "The remaining notes are on the crystal's structure and ground state.", "Without a U, r²SCAN+rVV10 can turn an insulating sulfide or selenide with moments into a metal, as r²SCAN did GaV₄S₈ in our tests, though most such metals had no gap in HSE06 either.", "r²SCAN+rVV10 can give a metal moments that are too large, or that the real one lacks, and can choose the wrong order."], "caution": "The crystal's structure or ground state is in some doubt; see the notes after the results.", "structure": {"cell": {"a": 6.181, "b": 3.885, "c": 8.464, "beta": 102.28}, "sites": [["Mn", "2e", 0.2146, 0.25, 0.4925], ["Sb", "2e", 0.3461, 0.25, 0.0359], ["Se", "2e", 0.5404, 0.25, 0.3466], ["Se", "2e", 0.9648, 0.25, 0.6849]], "relaxed_in": "r²SCAN+rVV10", "starting_structure": "a calculated one from the Alexandria database"}, "values": {"plasma_frequency_eV": 1.51, "rms_fermi_velocity_1e5_m_per_s": 2.56, "resistivity_times_mean_free_path_1e-16_ohm_m2": 62.3, "lowest_plasma_frequency_eV": 0.92, "highest_plasma_frequency_eV": 2.03, "resistivity_times_mean_free_path_along_best_axis_1e-16_ohm_m2": 42.1, "resistivity_times_mean_free_path_along_worst_axis_1e-16_ohm_m2": 133}, "ground_state": {"method": "r²SCAN+rVV10", "program": "dft", "energy_above_hull_meV_per_atom": 87, "magnetic_order": "antiferromagnetic"}, "notes_on_the_results": {"notes": ["The plasma frequency is 2.03 eV along b, 1.36 at 5° from c and 0.92 at 5° from the normal to the bc plane, with a root mean square of 1.51. On their own k-mesh, these sums have 0.33 states per eV and atom at the Fermi level.", "The resistivity times λ is 42.1 × 10⁻¹⁶ Ω m² along b, 59.5 at 3° from c and 133 at 3° from the normal to the bc plane, with a harmonic mean of 62.3.", "The remaining notes are on the crystal's structure and ground state.", "Against the structure on which the magnetic orders were first compared, the lowest one's relaxation strains the crystal by up to 1.4% and shifts atoms by up to 0.07 Å."]}, "run_times": {"this_property": ["r²SCAN+rVV10 single point with band energies, 5 runs (16 atoms, 216 k-points, spin-polarised): from 75 s (bands at 59 k-points) to 2.2 min (bands at 399 k-points) on 16 vCPUs, summing to 8.4 min.", "BoltzTraP2, band interpolation and Boltzmann transport, 3 runs (16 atoms, 12 bands): from 2 s (59 irreducible k-points) to 3 s (399 irreducible k-points) on 4 vCPUs (Intel Xeon), summing to 8 s.", "Together these used 2.3 vCPU-hours."]}}